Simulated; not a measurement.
{"material": "amorphous C₄₆Si₃₅B₁₁H₈ at 2.698 g/cm³", "nominal_atomic_percent": {"B": 11.0, "C": 46.0, "H": 8.0, "Si": 35.0}, "how_its_cells_were_made": "Learned potentials (NEPs) cooled 6 melts of about 106 atoms (starting temperature 3700 to 4000 K) at 8.2 to 33 K/ps, at the stated density. Of several coolings of each, the amorphous one of lowest energy was annealed by the learned potential PET-MAD. The amorphous ones were 5 from the NEP fitted to PBEsol. VASP, in r²SCAN+rVV10 without spin, then relaxed each glass's atoms at 0 K. Springs hindered gas molecules from forming while it was hot. The density is an input. So fast a quench leaves far more dangling bonds than a real film has, and the composition may really crystallise or unmix.", "remarks": ["Some of these results are doubtful; see the notes after them."], "cell": "Number 5 of 5. One cell's values scatter about the glass's.", "atoms_in_the_cell": {"B": 12, "C": 49, "H": 8, "Si": 37}, "structure": {"method": "A learned potential's quench, last relaxed in r²SCAN+rVV10 by our DFT code.", "cubic_cell_side_angstrom": 10.281, "positions_angstrom": {"B": [[5.76, 3.76, 10.03], [6.62, 2.02, 1.03], [9.11, 5.46, 5.74], [0.23, 4.27, 9.75], [0.84, 3.75, 2.24], [2.72, 6.25, 6.88], [6.58, 1.0, 2.48], [2.77, 0.19, 9.65], [3.78, 4.29, 6.41], [3.92, 8.15, 8.61], [5.95, 2.28, 4.99], [4.19, 7.59, 2.21]], "C": [[4.33, 4.34, 9.95], [9.43, 2.41, 5.69], [9.0, 6.98, 5.32], [8.19, 4.81, 6.9], [8.1, 8.27, 0.03], [6.17, 6.15, 5.06], [1.27, 4.34, 0.7], [7.1, 3.29, 0.41], [9.57, 3.36, 2.43], [5.16, 8.64, 9.31], [8.06, 1.11, 3.25], [8.82, 0.59, 8.4], [2.12, 1.61, 9.42], [7.91, 5.91, 2.42], [3.81, 7.85, 3.69], [0.52, 5.03, 6.15], [6.48, 6.11, 9.07], [3.62, 2.44, 1.55], [1.91, 3.74, 3.35], [7.09, 8.58, 7.24], [5.6, 8.29, 1.94], [4.76, 4.99, 2.89], [0.21, 3.2, 8.51], [6.48, 1.46, 6.34], [6.85, 3.51, 4.49], [2.63, 9.22, 8.71], [1.58, 8.34, 5.8], [4.15, 9.87, 6.11], [1.82, 1.03, 6.42], [3.29, 9.9, 0.75], [5.05, 0.7, 3.19], [3.75, 6.81, 7.85], [2.16, 0.61, 3.54], [3.19, 5.39, 5.52], [9.75, 0.51, 0.68], [0.82, 0.88, 3.58], [9.22, 5.22, 9.89], [5.13, 4.07, 7.06], [9.18, 10.03, 5.74], [4.59, 1.93, 4.24], [0.97, 6.51, 3.37], [0.69, 7.68, 0.57], [6.93, 3.34, 9.13], [9.92, 7.95, 8.06], [3.24, 6.89, 1.14], [6.68, 9.08, 4.72], [1.23, 5.83, 7.14], [8.85, 8.56, 2.75], [6.54, 0.54, 0.78]], "H": [[4.79, 1.68, 8.54], [9.03, 4.74, 4.73], [6.39, 6.05, 10.17], [0.58, 8.46, 8.34], [4.62, 2.29, 1.11], [6.32, 2.31, 2.26], [2.79, 3.53, 7.11], [0.92, 5.74, 8.18]], "Si": [[8.5, 2.78, 4.1], [0.29, 0.96, 5.38], [1.57, 4.99, 4.57], [4.83, 5.46, 8.43], [8.25, 9.77, 4.12], [4.17, 5.37, 1.19], [4.44, 6.21, 4.41], [7.22, 7.58, 5.62], [6.55, 5.09, 3.5], [9.68, 3.71, 6.9], [1.8, 2.29, 7.75], [8.09, 0.04, 10.1], [3.7, 3.35, 3.15], [5.93, 9.86, 6.29], [6.6, 4.61, 6.0], [3.28, 0.87, 5.15], [8.81, 9.26, 7.38], [8.46, 4.47, 1.27], [1.48, 6.23, 1.55], [8.3, 1.24, 6.6], [9.69, 1.41, 2.32], [2.45, 8.32, 0.11], [2.55, 9.51, 6.88], [2.04, 7.86, 4.19], [6.71, 7.91, 8.89], [7.81, 4.92, 8.66], [0.06, 1.39, 9.36], [5.23, 9.14, 3.66], [5.83, 2.47, 7.83], [2.7, 3.18, 0.19], [0.17, 7.41, 6.38], [9.36, 6.9, 3.5], [9.78, 8.97, 1.21], [9.56, 7.13, 9.7], [3.4, 0.73, 2.18], [5.16, 9.52, 0.56], [7.39, 7.72, 1.76]]}}, "density": {"method": "It's an input.", "g_per_cm3": 2.7}, "pressure": {"method": "The static pressure at that density, in r²SCAN+rVV10 by our DFT code.", "known_error": "It was within 1.5 GPa of VASP's in 19 films. It depends on the quench, and isn't a prediction of a deposited film's stress.", "gpa": -2.9}, "thermal_conductivity": {"method": "Calculated by the harmonic theory of Allen and Feldman, in r²SCAN+rVV10 without spin, by our plane-wave PAW DFT code. That relaxed the cell's atoms again at its volume, to 0.003 eV/Å, and found its force constants by perturbation theory, at 500 eV and the k-point (¼, ¼, ¼). They were interpolated to 4×4×4 wavevectors. The long-ranged forces of the Born charges are left out in this cell, where the filled and empty levels at that k-point, which may be a defect's, lie within 0.5 eV, and the levels there are smeared by 0.05 eV. A mode's diffusivity sums its couplings to the others by the heat flux, and we gave that sum's delta function a Gaussian's standard deviation of 1.8 meV, which is four spacings of the lower half of the modes. The modes have Bose–Einstein statistics, and the structure is frozen at every temperature. Anharmonicity, the long free paths of sound waves, any electrons' heat and a film's interfaces are left out.", "known_error": "It failed its check, and can read far too low. For 17 films of silicon nitride, silicon and carbon at room temperature, it gave a median 0.7 of the measured value, and 0.4 to 1.0 for eight in ten. It told them apart no better than one constant does. Hydrogenated silicon came out at a third of the measured value, and a bulk diamond-like carbon at under a tenth. Three carbon films read 0.8 to 1.5 at room temperature, and 0.4 to 0.9 at 100 K.", "cautions": ["Some of these results are doubtful; see the notes after them."], "at_300_k_w_per_m_k": 1.32, "along_x_y_and_z_at_300_k_w_per_m_k": [1.37, 1.16, 1.43], "by_temperature_w_per_m_k": {"100 K": 0.502, "150 K": 0.814, "200 K": 1.04, "250 K": 1.21, "300 K": 1.32, "400 K": 1.46, "500 K": 1.54, "600 K": 1.59}, "notes_on_the_results": {"cautions": ["In this cell, halving or doubling the Gaussian changes the value at 300 K by 11%.", "In this cell, halving or doubling the Gaussian changes the value at 100 K by 26%."]}}, "notes_on_the_results": {"remarks": ["1 of the 6 melts ended with crystallites or stacked layers, and is left out."]}, "run_times": ["r²SCAN+rVV10 relaxation, perturbation theory and Allen–Feldman sums in our DFT code (106 atoms): 465 s on 16 vCPUs (AMD EPYC)."]}